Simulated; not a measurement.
{"step": "Ir(MeCp)(cod)* → Ir(cod)* + (MeCp)*", "covered_by": "O*, 8 in the cell, or 5.0 a nm²", "abbreviations": {"MeCp": "methylcyclopentadienyl, C6H7", "cod": "1,5-cyclooctadiene, C8H12"}, "face": "Ir(111)", "about": "Part of a network of reactions for the thermal atomic layer deposition of Ir on itself. The slab was cut from the crystal at rev-vdW-DF2's lattice (a = 3.859 Å), and is 11.1 Å thick, with its lowest 67% of atoms held. In rev-vdW-DF2's tests of this slab with Cl, CO and an adatom, a finer k-mesh than the energies' moved an energy of adsorption by up to 0.02 eV (1.0%), a wider cell (where the site was the same) by 0.05 eV (2.3%), and more held layers by 0.06 eV (2.9%), where the percentages are of those energies' mean size.", "method": "Plane-wave PAW DFT in our DFT code. rev-vdW-DF2 made the structures and vibrations, from starts that learned potentials proposed, and r²SCAN+rVV10, optB88-vdW and RPBE are single points on those structures. optB88-vdW is close kin to rev-vdW-DF2, so their agreement shows little. RPBE has no dispersion, so it binds large fragments too weakly, to the slab and to each other. A star marks what is adsorbed. Energies are electronic, with no zero-point energy unless they say so. PET-MAD ran with D3 dispersion. The slab is Ir150, with its lowest 100 atoms held, in a cell of 1.61 nm² by 32.5 Å, with a dipole correction. Its k-mesh is 2×2 shifted for structures and 3×3 shifted for energies, which are extrapolated from a Gaussian smearing of 0.2 eV. Each energy had a search for lower electronic states. rev-vdW-DF2's also tested for a magnet, and the other methods have spin only where it found one. In a bond or a structure the slab's atoms are marked (s) and the layer's (l), and z is from the slab's highest atom under the layer alone. Atoms count as bonded within 1.22 times the sum of their covalent radii plus 0.1 Å, and hollows of different stacking aren't told apart. Wavenumbers are with the slab held still, so by the reduced mass the stretch of a bond to one of its atoms is too low, by up to about half where that atom is much the lighter. The layer is held still too, so the stretch of a heavy atom's bond to one of its light atoms can be several times too low. The layer's copies are spectators, and whatever the equation names is added to them. Every structure has that same count, which stay whole on the slab but are arranged anew, and its energy is taken against the layer alone, as its own search arranged it, which needn't be the lowest way. What is added can squeeze the spectators into the rest of a small cell, which can cost more than on a wide face at this coverage. Only a metal atom that is added, bare or in a complex, may bond to spectators, and not if one of its ligands is their like. Any other bond to one counts as another species, and so as another step. Whether such a layer would form, or last at a process's temperature, isn't tested here. Each reactant and product is at its lowest found, in a cell of its own with the whole layer. But Ir(MeCp)(cod)* was sought by landing the free molecule, so a lower form may lie behind a barrier. A path may pass through such a form, and the values still count from the given one.", "the_layer_alone_in_rev-vdW-DF2": {"copies_by_their_bonds": {"O to 3 Ir": 8}}, "search": "The learned potential PET-MAD began 32 scans, tried tops in 112 further arrangements of the spectators, and refined the lowest. DFT tried 2 of its lowest paths, and a lower one may exist. Moves between sites, of the spectators too, are taken to be faster than the step.", "known_errors": ["Against 15 barriers of small molecules on Ru, Rh, Ir and NiAl, derived from measurements (three are those of functionals that match molecular beams, one of them RPBE), the mean absolute error was 0.41 eV (46% of the mean size) in rev-vdW-DF2, 0.50 (55%) in r²SCAN+rVV10, 0.35 (39%) in optB88-vdW and 0.16 (18%) in RPBE. On average rev-vdW-DF2 put the 7 from the gas 0.56 eV (77%) too low, the 5 splittings on the surface 0.29 eV (31%) too low and the 3 recombinations 0.28 eV (22%) too high. In rev-vdW-DF2, 29 differences between them of over 0.2 eV (0.87 on average) were 58% off, and 86% had the right sign. So rev-vdW-DF2 missed our pass mark (0.2 eV and 25%, with differences under 50% off and 85% right in sign). RPBE met it. Trends between faces are barely tested. No measured case had a halogen, a precursor or a large ligand, or was on Mo or a silicide.", "In all 26 whole reactions that were checked against tabulated enthalpies (of metal halides, carbonyls and RuO₄), all four methods put the way from the gaseous precursor to the film too far uphill, by a mean 1.6 to 1.9 eV a molecule (47% to 57% of the mean size). Their spread doesn't show this error, and how it's shared among the steps is unknown.", "That check is of clean faces. Among spectators only two values were checked, water's binding among O on Ru and CO's barrier to burning among O on Rh (with 0.44 of a layer, against the measured 0.5), and the mean absolute error was 0.18 eV (20% of the mean size) in rev-vdW-DF2, 0.33 (37%) in r²SCAN+rVV10, 0.18 (21%) in optB88-vdW and 0.27 (30%) in RPBE. These are too few for a pass.", "A lower arrangement may exist. A fragment that is no step's reactant has seldom had such a start.", "Of 161 random states and tops on covered faces, a search twice as long from another seed found one lower by over 0.1 eV for 29 (18%), by 1.12 eV at most, and only a higher one for 25. It found one for 1 of the 2 that had none.", "In 14 random cases with no spin in the narrower cells, VASP's r²SCAN+rVV10 gave the saddles' heights over their two ends within 0.008 eV of this program's on average (1.0% of their mean size), and 0.04 eV at worst."], "outcome": "The top is a saddle that was converged on DFT's forces, with a negative curvature along its mode. DFT relaxations from its two sides gave the structures before and after it. Those could stop at 0.05 eV/Å, so either may be a shelf and no true minimum. The saddle's mode hardly changes the reacting Ir–C distance, so it's mainly another motion, such as a turn, a slide or an approach to the slab.", "top_above_the_reactants_eV": {"covered": {"rev-vdW-DF2": 1.15, "r²SCAN+rVV10": 0.99, "optB88-vdW": 1.14, "RPBE": 1.92, "range": "0.93 eV, 72% of their mean size (0.16 eV without RPBE)"}, "clean": {"r²SCAN+rVV10": 0.91, "optB88-vdW": 0.83, "RPBE": 1.23}}, "top_above_the_free_molecule_eV": {"covered": {"rev-vdW-DF2": -0.35, "r²SCAN+rVV10": -0.86, "optB88-vdW": -0.51, "RPBE": 2.13, "range": "2.99 eV, 311% of their mean size (0.51 eV without RPBE)", "signs": "differ, but only by RPBE's"}, "clean": {"r²SCAN+rVV10": -0.73, "optB88-vdW": -0.53, "RPBE": 1.68}}, "rise_of_the_top_from_the_clean_face_eV": {"r²SCAN+rVV10": -0.13, "optB88-vdW": 0.02, "RPBE": 0.45, "signs": "differ, but only by RPBE's"}, "rates": {"about": "By transition-state theory, at kT/h over the highest in free energy of the top and the two sides, with no tunnelling, diffusion or count of equivalent paths. Where two fragments meet, a constant is per site, and is to be multiplied by both coverages. The adsorbate's atoms vibrate harmonically on a rigid slab, with imaginary modes and those under 50 cm⁻¹ raised to that, which understates the entropy of what is loosely bound. They leave out the layer's own vibrations and the entropy of its arrangements. The products apart have no energy here, so no rise to them is counted.", "°C": [200, 300, 400], "forward": {"rev-vdW-DF2_zero_point_change_to_the_top_eV": -0.14, "rev-vdW-DF2_prefactor_over_the_top_at_300_°C_per_s": "1.1e+13", "log10_rate_constant_per_s": {"rev-vdW-DF2": [2.2, 4.1, 5.5], "r²SCAN+rVV10": [3.9, 5.6, 6.8], "optB88-vdW": [2.3, 4.2, 5.6], "RPBE": [-6.0, -2.6, -0.2], "range": [9.9, 8.2, 7.0], "range_without_RPBE": [1.7, 1.5, 1.3]}}, "from_the_gas": {"about": "Of an ideal gas that is trapped at every collision, and then either leaves or takes this step, on 15 sites a nm². It assumes a free way to where the path begins, which may be a ready hole in the layer, so the real chance may be orders of magnitude lower.", "collisions_per_site_and_s_at_10_Pa": [4100.0, 3800.0, 3500.0], "log10_chance_per_collision_if_the_way_in_is_free": {"rev-vdW-DF2": [-0.6, -1.2, -1.7], "r²SCAN+rVV10": [0.0, 0.0, 0.0], "optB88-vdW": [0.0, -0.2, -0.6], "RPBE": [-26.9, -23.0, -20.2], "range": [26.9, 23.0, 20.2], "range_without_RPBE": [0.6, 1.2, 1.7]}}}, "in_rev-vdW-DF2": {"apart": {"Ir(MeCp)(cod)*": "C to 1 Ir"}, "along_the_path": {"before": {"eV_against_the_top_on_the_structures_mesh": -0.85, "parting_Ir1–C9_Å": 2.25, "bonded": "C to 1 Ir"}, "top": {"eV_against_the_top_on_the_structures_mesh": 0.0, "parting_Ir1–C9_Å": 2.26, "bonded": "C to 1 Ir (×2)"}, "after": {"eV_against_the_top_on_the_structures_mesh": -2.17, "parting_Ir1–C9_Å": 3.2, "bonded": "Ir to 3 Ir; C to 1 Ir (×2)"}}, "at_the_top": {"bonds_to_the_slab_Å": {"C7–Ir(s)": [2.2], "C9–Ir(s)": [2.26]}, "own_bonds_Å": {"C2–C6": 1.48, "Ir1–C7": 2.29, "C6–C7": 1.46, "C7–H8": 1.15, "Ir1–C9": 2.26, "C7–C9": 1.5, "C9–H10": 1.14, "C9–C11": 1.43, "C6–C13": 1.4, "C11–C13": 1.4, "Ir1–C15": 2.14, "Ir1–C17": 2.11, "C15–C17": 1.43, "C17–C19": 1.51, "C19–C22": 1.54, "Ir1–C25": 2.12, "C22–C25": 1.52, "Ir1–C27": 2.13, "C25–C27": 1.43, "C27–C29": 1.5, "C15–C32": 1.52, "C29–C32": 1.54}, "bader_charge_e": 0.58, "bader_charges_e": {"Ir1": 0.46, "C2": 0.02, "C6": 0.01, "C7": -0.22, "C9": -0.26, "C11": -0.01, "C13": 0.0, "C15": -0.07, "C17": -0.07, "C19": 0.06, "C22": 0.05, "C25": -0.08, "C27": -0.06, "C29": 0.04, "C32": 0.04}, "work_function_eV": {"the_layer_alone": 6.11, "with_it": 4.19}, "wavenumbers_cm-1": "47i 32 47 52 65 66 75 88 102 122 151 167 181 194 248 258 282 320 348 380 389 394 424 473 485 516 565 595 608 646 670 676 684 776 778 788 795 814 819 860 864 884 893 907 913 956 957 965 981 985 986 993 997 1042 1052 1069 1110 1137 1149 1167 1188 1192 1212 1219 1265 1267 1282 1292 1303 1314 1344 1346 1350 1369 1381 1407 1414 1427 1428 1431 1436 1456 1461 2447 2524 2730 2913 2914 2923 2932 2961 2965 2970 2976 2982 2991 2993 3002 3012 3024 3118 3133", "to_the_nearest_spectators_Å": ["H28–O(l) 2.72", "H5–O(l) 2.73", "H3–O(l) 2.97"], "structure_Å": "Ir1 0.00 0.00 3.33; C2 2.74 -2.85 3.43; H3 3.19 -3.62 2.78; H4 2.84 -3.20 4.47; H5 3.34 -1.94 3.28; C6 1.32 -2.65 3.06; C7 0.85 -1.70 2.05; H8 1.38 -0.67 2.00; C9 -0.64 -1.77 2.09; H10 -1.33 -0.90 1.82; C11 -0.98 -2.77 3.06; H12 -2.00 -3.07 3.30; C13 0.20 -3.31 3.60; H14 0.25 -4.12 4.33; C15 1.16 1.79 3.48; H16 1.87 1.79 2.65; C17 1.44 0.92 4.57; H18 2.38 0.34 4.50; C19 0.94 1.12 5.99; H20 1.52 1.91 6.49; H21 1.13 0.19 6.55; C22 -0.57 1.43 6.01; H23 -0.75 2.51 5.96; H24 -1.01 1.08 6.96; C25 -1.28 0.73 4.85; H26 -1.93 -0.10 5.14; C27 -1.59 1.38 3.62; H28 -2.47 1.03 3.06; C29 -1.16 2.79 3.28; H30 -1.83 3.52 3.77; H31 -1.34 2.93 2.19; C32 0.32 3.06 3.58; H33 0.45 3.51 4.57; H34 0.70 3.79 2.85; Ir(s) 1.41 -1.89 -0.07; Ir(s) -1.29 -1.90 -0.08; O(l) -4.00 -0.31 1.25; O(l) 4.08 -0.30 1.23; O(l) 5.57 -2.75 1.24"}}, "notes": ["On the clean face, the saddle's mode hardly changes the reacting Ir–C distance, so it's mainly another motion, such as a turn, a slide or an approach to the slab.", "In RPBE the reactant lies above the free molecule at this structure, so barriers and rates from that state mean little there."], "doubts": ["The barrier to getting through the layer from the gas has no estimate here, and may be what limits this step."], "run_times": ["a search for a fragment's layers with the learned potential PET-MAD (179 atoms): 2,130 s on 16 vCPUs (AMD EPYC).", "anneals by molecular dynamics, and relaxations with a learned potential, and not DFT (158 atoms): 141 s on one shared H100.", "relaxations with a learned potential, and not DFT (158 atoms): 1 s on one shared H100.", "rev-vdW-DF2 relaxation of a slab in our DFT code, 4 runs (158 atoms): 162 to 243 s each on 16 vCPUs (AMD EPYC).", "a run of our DFT code that needed more memory, 3 runs (158 to 192 atoms): 204 to 442 s each on 16 vCPUs (AMD EPYC, Intel Xeon).", "rev-vdW-DF2 single point on a slab in our DFT code, with a search for lower electronic states, 3 runs (158 to 192 atoms): 683 to 819 s each on 32 vCPUs (AMD EPYC).", "a search for a fragment's poses with the learned potential PET-MAD (184 atoms): 1,918 s on 16 vCPUs (AMD EPYC).", "a search for a step's saddles with the learned potential PET-MAD, 2 runs (184 to 192 atoms): 5,727 to 6,908 s each on 16 vCPUs (AMD EPYC, Intel Xeon).", "a search for a fragment's poses among spectators with the learned potential PET-MAD (192 atoms): 1,079 s on 16 vCPUs (Intel Xeon).", "rev-vdW-DF2 search for a saddle and its ends in our DFT code, with the learned potential PET-MAD choosing the steps (192 atoms): 5,309 s on 16 vCPUs (Intel Xeon).", "r²SCAN+rVV10 single point on a slab in our DFT code, with a search for lower electronic states, 2 runs (158 to 192 atoms): 733 to 924 s each on 16 vCPUs (AMD EPYC).", "optB88-vdW single point on a slab in our DFT code, with a search for lower electronic states, 2 runs (158 to 192 atoms): 217 to 331 s each on 16 vCPUs (AMD EPYC).", "RPBE single point on a slab in our DFT code, with a search for lower electronic states, 2 runs (158 to 192 atoms): 166 to 278 s each on 16 vCPUs (AMD EPYC, Intel Xeon).", "rev-vdW-DF2 single point on a slab in our DFT code, with a search for lower electronic states (158 atoms): 92 s on 16 vCPUs (AMD EPYC).", "rev-vdW-DF2 force constants of an adsorbate by finite differences in our DFT code, 6 runs (192 atoms): 2,105 to 5,791 s each on 16 vCPUs (AMD EPYC, Intel Xeon)."]}